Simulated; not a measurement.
{"formula": "In6Se7", "space_group": "P2_1/m", "property": "point defect", "of": {"defect": "I on Se's site", "site": ["Se", "2e", 0.1637, 0.25, 0.4938]}, "method": {"name": "HSE06 supercell at one k-point, with the atoms held where r²SCAN+rVV10 left them after a search in PBEsol, and corrected for its size", "program": "VASP 6.6.1, with our DFT code for the band gap and the permittivities, and pydefect 0.10.1 for the correction", "known_error": "Twenty donors' levels were 0.13 eV from measured ones on average, but the eight deeper than 0.1 eV were 0.3 off and the worst 1.2; those tests had no host whose gap r²SCAN closes."}, "notes": ["A shallow level's depth isn't the hybrid's own, since the model takes its mass and permittivity from the study in r²SCAN."], "caution": "Some of these results are doubtful; see the notes after them.", "structure": {"cell": {"a": 9.465, "b": 4.065, "c": 17.705, "beta": 100.79}, "sites": [["In", "2e", 0.0172, 0.25, 0.1048], ["In", "2e", 0.0679, 0.25, 0.6253], ["In", "2e", 0.328, 0.25, 0.967], ["In", "2e", 0.4709, 0.25, 0.7725], ["In", "2e", 0.6471, 0.25, 0.4529], ["In", "2e", 0.8187, 0.25, 0.6873], ["Se", "2e", 0.1218, 0.25, 0.8412], ["Se", "2e", 0.1637, 0.25, 0.4938], ["Se", "2e", 0.2429, 0.25, 0.2262], ["Se", "2e", 0.5307, 0.25, 0.0933], ["Se", "2e", 0.5559, 0.25, 0.5926], ["Se", "2e", 0.7539, 0.25, 0.3192], ["Se", "2e", 0.8303, 0.25, 0.9674]], "relaxed_in": "r²SCAN+rVV10", "starting_structure": "a calculated one from the Materials Project"}, "values": {"host_band_gap_eV": 0.31, "stable_charges": [1, 0], "further_charges_may_be_stable": true, "transition_levels": [{"charges": "+1/0", "above_valence_band_eV": 0.31, "below_conduction_band_eV": 0.0, "kind": "shallow donor"}]}, "ground_state": {"method": "r²SCAN+rVV10", "program": "our DFT code", "energy_above_hull_meV_per_atom": 16, "magnetic_order": "none"}, "notes_on_the_results": {"notes": ["Charges from +1 to −1 were calculated, in a supercell of 78 atoms whose images lie 9.5 Å apart. There, at one mean-value k-point, away from Γ, VASP relaxed ten defect structures with PBEsol, and then, with r²SCAN+rVV10, the best at each charge that the defect held. A relaxation stops, often at its first step in the second functional, once it is predicted to gain under 4 meV more in the first or 8 meV in the second, and that gain is counted. One that runs out of steps may have up to 50 meV left. The size correction (after Kumagai and Oba) uses a static permittivity of 24 to 55 by axis, from our DFT code's perturbation theory with r²SCAN. That functional gives this crystal a direct gap of only 0.06 eV, so the permittivity is a rough one, from a coarse k-mesh that avoids the points of high symmetry. Of three sites it is on the one that is lowest at a charge of +1, by 0.01 and 0.06 eV in PBEsol. Its other charges were started only there, and on another site its levels may differ. Of the seven sites that Se has, only three were calculated.", "VASP then ran HSE06 on two of the defect's structures and on the perfect cell, with the atoms held. Those are the states that were stable in r²SCAN or might become so, and the hybrid hasn't tested any other charge. The valence-band top is the perfect cell's highest level, moved by r²SCAN's step from its k-point to the true top, and the gap of 0.3 eV is HSE06's by our DFT code.", "As the Fermi level rises through the gap, the defect's charge goes from +1 to 0. (+1/0) is shallow: no deeper state of its electron was found, and a hydrogen-like model with a calculated band mass of 0.28 free-electron masses binds it by under 0.01 eV. No negative state was found to be stable in the gap.", "Counting from the valence-band top, the study from r²SCAN+rVV10's energies, in the same gap, has (+1/0) shallow, under 0.01 eV from the conduction-band bottom by a hydrogen-like model.", "At a charge of +1, it has 5 In at 3.01 to 3.53 Å and 1 Se at 3.64 Å, where Se had 5 In at 2.65 to 3.41 Å and 1 Se at 3.75 Å.", "In HSE06 some of the charge is in a band at a charge of 0, so that state is left out.", "At a charge of −1 the extra electrons spread widely from each of the search's usual starting structures that settled in PBEsol, whose conduction band lies too low. So four distorted starting structures were relaxed again at a k-point where that band lies 0.38 eV higher. None gave a settled structure with those electrons localised in the gap. A DX centre isn't ruled out.", "These further numbers aren't settled. A state at a charge of 0 isn't counted, since some of the charge is in a band. If it is counted, then by HSE06's own states, at +1 and 0, (+1/0) lies 0.39 eV inside the conduction band. The energy of so spread an electron depends on the cell. At its one k-point, the perfect crystal's lowest empty level lies 0.50 eV above the conduction-band bottom, and the electron gains up to 0.07 eV by exchange with itself.", "With so narrow a gap in r²SCAN the bands are far from parabolic, so the band mass is rough, and so is a shallow level's depth. Only the nearest neighbours are listed, so longer bonds may be left out.", "In r²SCAN+rVV10 the crystal's bands meet or nearly do, so its step to the valence-band top is rough.", "The remaining notes are on the crystal's structure and ground state.", "The ground state's bands, in r²SCAN+rVV10, touch or overlap only slightly, and that functional can close a real gap."]}, "run_times": {"this_property": ["Our DFT code, r²SCAN single point (26 atoms, 16 k-points): 12 s on 4 vCPUs (AMD EPYC 9R05).", "Our DFT code, r²SCAN single point (26 atoms, 60 k-points): 17 s on 16 vCPUs (AMD EPYC).", "Our DFT code, r²SCAN single point with band energies, 4 runs (26 atoms): from 14 s (36 k-points, bands at 22 k-points) to 46 s (36 k-points, bands at 113 k-points) on 16 vCPUs (AMD EPYC), summing to 98 s.", "Our DFT code, HSE06 single point with band energies, 2 runs (26 atoms, 18 k-points): 5.1 min (bands at 5 k-points) and 6.7 min (bands at 2 k-points) on 32 vCPUs (AMD EPYC).", "Our DFT code, r²SCAN DFPT permittivity and Born charges with their ground state (26 atoms, 18 k-points): 13 min on 16 vCPUs (AMD EPYC).", "Our DFT code, r²SCAN DFPT Γ-point phonons with their ground state (26 atoms, 18 k-points): 97 min on 16 vCPUs (AMD EPYC).", "pydefect, finite-size charge corrections, 10 runs: 2 to 3 s each on 4 vCPUs (AMD EPYC), summing to 25 s.", "Its runs, timed or not, include those on the perfect crystal, and the semilocal search for the defect's structures."]}}